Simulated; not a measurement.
{"formula": "Nb(AsF6)F4", "space_group": "P-1", "property": "refractive index and optical absorption", "method": {"name": "r²SCAN+rVV10 by independent particles, moved to HSE06's gap, without excitons, local fields, phonons or spin–orbit coupling", "program": "dft", "known_error": "In our tests on 54 crystals with direct gaps over 1.2 eV, it missed the refractive index measured below the gap by 3% on average, while Abbe numbers were about a quarter too high, and absorption near the edge was often only half the measured."}, "notes": ["Local fields would lower the index and the absorption most for light polarised perpendicular to its chains.", "The onsets share the error of HSE06's gap. We have no test on such crystals, and in our tests on other compounds of early transition metals HSE06 was usually wider than the measured gap, mostly an edge of absorption, by 0.4 to 1.0 eV.", "The remaining notes are on the crystal's structure and ground state.", "The gap of a halide in r²SCAN+rVV10 is typically 25 to 35% too narrow, by our tests."], "structure": {"cell": {"a": 5.574, "b": 6.812, "c": 9.284, "alpha": 87.6, "beta": 73.17, "gamma": 78.76}, "sites": [["Nb", "2i", 0.1662, 0.3666, 0.2299], ["As", "2i", 0.4613, 0.2559, 0.6932], ["F", "2i", 0.0032, 0.2207, 0.1438], ["F", "2i", 0.0928, 0.2772, 0.4245], ["F", "2i", 0.1572, 0.5947, 0.1172], ["F", "2i", 0.2152, 0.4603, 0.66], ["F", "2i", 0.254, 0.0969, 0.7242], ["F", "2i", 0.2892, 0.9127, 0.2762], ["F", "2i", 0.3395, 0.5517, 0.3424], ["F", "2i", 0.3591, 0.3395, 0.8769], ["F", "2i", 0.4381, 0.7848, 0.4959], ["F", "2i", 0.494, 0.2409, 0.1458]], "relaxed_in": "r²SCAN+rVV10", "starting_structure": "a guess, made by putting other elements into another crystal's structure, and relaxing or resizing it with learned potentials"}, "values": {"refractive_index_at_long_wavelengths": 1.5, "electronic_permittivity": 2.25, "refractive_index_at_589_nm": 1.51, "refractive_index_at_589_nm_by_polarisation": {"at 38° from b": 1.49, "at 6° from a": 1.51, "at 38° from c": 1.53}, "birefringence_at_long_wavelengths": 0.038, "birefringence_at_589_nm": 0.04, "abbe_number": 66, "onset_of_direct_absorption_at_1_per_μm_eV": 7.15, "onset_above_band_gap_eV": 0.13, "onset_of_direct_absorption_at_10_per_μm_eV": 7.89, "direct_absorption_at_589_nm_per_μm": 0, "efficiency_of_an_ideal_solar_cell_0.5_μm_thick_by_direct_absorption_percent": 0.0}, "ground_state": {"method": "r²SCAN+rVV10", "program": "dft", "energy_above_hull_meV_per_atom": 0, "magnetic_order": "none"}, "notes_on_the_results": {"notes": ["Every transition is moved up by 1.60 eV, which makes the least direct gap 7.02 eV, as in HSE06. That is also its band gap.", "The transition across r²SCAN+rVV10's least direct gap, at Γ, is forbidden or nearly so: its Kane energy 2|p|²/m is under 0.01 eV. The first transition at that point whose mean Kane energy is 1 eV or more lies 1.44 eV higher.", "Some polarisation reaches 1 per μm at 7.10 eV, and at 7.20 eV all of them do, a spread of 0.09 eV. The first polarisation lies nearly perpendicular to the ac plane and the last at 9° from c, 79° apart.", "Up to 14 eV, the mean ε₂, smoothed, has 6 peaks, of which the lowest in energy and the most prominent are 2.4 at 8.5 eV, 2.8 at 9.2 eV, 3.0 at 13.0 eV and 2.1 at 13.6 eV."]}, "run_times": {"this_property": ["HSE06 single point with band energies (24 atoms, 18 k-points, bands at 6 k-points): 30 s on 16 vCPUs (AMD EPYC).", "r²SCAN+rVV10 single point with independent-particle optics, 2 runs (24 atoms, 60 k-points): 23 s (1 k-point for the optics, 56 empty bands) and 3.8 min (82 empty bands) on 16 vCPUs (AMD EPYC).", "Together these used 75 vCPU-minutes."]}}